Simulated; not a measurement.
{"formula": "Ta2CuGa3", "space_group": "P6_3/mmc", "property": "Bader charges", "method": {"name": "r²SCAN, with Bader's analysis of the density", "program": "our DFT code", "known_error": "In our tests on over 100 crystals, our DFT code's and VASP's mean charges of an element differed by 0.01 e in the median, and by about 0.3 e at most, in perchlorates, where our DFT code's match a calculation with all the electrons."}, "notes": ["A Bader charge is not an oxidation state: in a salt it's usually smaller, and in an alloy it also counts how the atoms share the space.", "Our own script averages the atoms' charges, and gives any maximum of the density on a bond between two like atoms of a non-metal or metalloid to those atoms.", "Electrons between the atoms, as in an electride, count as an atom's unless the density has a maximum there.", "The values leave out spin–orbit coupling."], "structure": {"cell": {"a": 5.053, "c": 7.937}, "sites": [["Ta", "4f", "1/3", "2/3", 0.0669], ["Cu", "2a", 0, 0, 0], ["Ga", "6h", 0.8299, 0.6598, 0.25]], "relaxed_in": "r²SCAN", "starting_structure": "a calculated one from the Alexandria database"}, "values": {"mean_charges_e": {"Ta": 0.64, "Cu": -0.44, "Ga": -0.28}, "mean_basin_volumes_Å3": {"Ta": 16.6, "Cu": 12.8, "Ga": 13.9}}, "ground_state": {"method": "r²SCAN", "program": "our DFT code", "energy_above_hull_meV_per_atom": 0, "magnetic_order": "none"}, "run_times": {"this_property": ["Our DFT code, r²SCAN single point with Bader charges (12 atoms, 700 k-points): 45 s on 4 vCPUs (AMD EPYC)."]}}